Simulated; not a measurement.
{"subject": "Segregation of Bi to the coincidence interface of Cu(111) with Ta-terminated rock-salt TaN(111)", "series": ["Guests at the coincidence interface of Cu(111) with Ta-terminated rock-salt TaN(111), in which the guest changes", "Bi at the interfaces of Cu (fcc), in which the other material or the faces that meet changes"], "method": "Plane-wave PAW r²SCAN, at a cutoff of 510 eV, with no spin–orbit coupling, zero-point energy or entropy. The periodic cell has 154 sites and one guest for every 0.72 nm² of the interface, 9.1 Å from its images. Its size is fixed, and its second interface, whose atoms are held, is 14.6 Å away across the Cu. The learned potential PET-MAD proposed forms at the interface from 41 starts. r²SCAN relaxed 8 of those forms, mostly the likeliest to be lowest. The perfect crystal, in a cell of 108 sites, was searched likewise. The starts had the guest both on sites and in holes, and an atom that it replaces goes to the perfect crystal. A guest beside a vacancy wasn't tried, and a large one may lie lower there. Nor was it tried on the sites of the TaN or inside that, where it may lie lower. Relaxations ran to 0.015 eV/Å, looser than the program's default, on 6 k-points with a Gaussian smearing of 0.25 eV. Each energy is a single point on 33 k-points, at a smearing of 0.15 eV, with a search for lower electronic states, extrapolated to no smearing. In those the program solves a few k-points and interpolates to the rest, which isn't its default, and the search's trials take a coarser mesh. The other cells' meshes are about as dense. The other methods are such single points on r²SCAN's lowest structures, scaled to their own volume of Cu: PBEsol (480 eV, lengths × 0.9964) and RPBE (480 eV, lengths × 1.0269). Neighbours are an element's atoms up to 1.25 times as far as its nearest. A segregation energy is a form's energy less that of the guest's lowest form in the perfect crystal, so a negative one means that the interface binds it. Whether the guest would dissolve or precipitate isn't tested.", "known_errors": "In our tests on 6 cases at interfaces, twice the area moved the lowest segregation energy by 0.04 eV on average (8% of the mean size, and at most 0.11 eV), and the change in the work of separation by 0.07 eV on average (8% of the mean size, and at most 0.18 eV). Harder searches on other potentials found a form over 0.05 eV lower, in the bulk or at the interface, in none of 20 random cases, and on the faces in 4 of 20. None of those tests had a compound wire or SiO2. ", "lab_check": "Too few measurements could be compared to pass or fail our segregation energies at interfaces. Against the only one, a loosely measured enthalpy at Al's interface with Al₂O₃, r²SCAN bound the guest too weakly, by 57% of the measured size.", "clean_interface": {"method": "r²SCAN", "surface_cells_of_wire_and_partner": [13, 9], "angle_between_their_shortest_lattice_vectors_deg": 13.9, "wire_strain_percent": 0, "partner_principal_strains_percent": [-2.3, -2.3], "wire_thickness_A": 14.6, "partner_thickness_A": 10.1, "wire_atoms_in_a_full_layer": 13, "wire_atoms_added_at_the_interface": 0, "wires_outer_layers": [{"atoms": 13, "spacing_from_the_partners_first_layer_A": 2.23}], "pairs_across_the_interface": {"Cu-N": {"shortest_A": 3.46}, "Cu-Ta": {"shortest_A": 2.46, "within_3.62_A": {"pairs_per_nm2": 52.8, "mean_A": 2.85}}}, "work_of_separation_J_m2": 4.08, "work_of_parting_one_layer_within_the_wire_J_m2": 2.9, "partner": "Every layer of it has distorted, by 0.15 to 0.3 Å.", "found_by": "learned potentials' searches over translations and the number of the wire's atoms, with the lowest forms relaxed in r²SCAN. The orientation and termination were chosen, and the interface was kept sharp."}, "in_the_perfect_crystal": [{"form": "in place of Cu", "r²SCAN": {"site_without_the_guest": {"neighbours": "12 Cu at a mean 2.53 Å", "Voronoi_volume_A3": 11.4}, "guest_to_neighbours_A": {"Cu": [2.67, 2.67, 2.67, 2.67, 2.67, 2.67, 2.67, 2.67, 2.67, 2.67, 2.67, 2.67]}, "guest_Voronoi_volume_A3": 13.4, "largest_move_of_the_host_A": 0.14, "guest_Bader_charge_e": 0.14}}], "at_the_interface": [{"form": "in place of Cu, 3.1 Å from the plane", "such_places_per_nm2": 1.39, "r²SCAN": {"site_without_the_guest": {"neighbours": "12 Cu at a mean 2.55 Å", "Voronoi_volume_A3": 11.7}, "guest_to_neighbours_A": {"Cu": [2.65, 2.66, 2.66, 2.68, 2.68, 2.69, 2.69, 2.69, 2.69, 2.7, 2.7, 2.7]}, "guest_Voronoi_volume_A3": 13.7, "largest_move_of_the_host_A": 0.15, "guest_Bader_charge_e": 0.1, "segregation_energy_eV": -0.38}}, {"form": "in place of Cu, 3.1 Å from the plane", "such_places_per_nm2": 1.39, "r²SCAN": {"site_without_the_guest": {"neighbours": "12 Cu at a mean 2.56 Å", "Voronoi_volume_A3": 11.8}, "guest_to_neighbours_A": {"Cu": [2.58, 2.62, 2.62, 2.67, 2.68, 2.68, 2.7, 2.72, 2.73, 2.75, 2.78, 2.82, 3.12]}, "guest_Voronoi_volume_A3": 13.7, "largest_move_of_the_host_A": 0.24, "guest_Bader_charge_e": 0.12, "segregation_energy_eV": -0.36}}, {"form": "in place of Cu, 3.1 Å from the plane", "such_places_per_nm2": 1.39, "r²SCAN": {"site_without_the_guest": {"neighbours": "12 Cu at a mean 2.56 Å", "Voronoi_volume_A3": 11.8}, "guest_to_neighbours_A": {"Cu": [2.59, 2.63, 2.63, 2.67, 2.67, 2.67, 2.7, 2.71, 2.72, 2.76, 2.78, 2.83, 3.09]}, "guest_Voronoi_volume_A3": 13.7, "largest_move_of_the_host_A": 0.23, "guest_Bader_charge_e": 0.12, "segregation_energy_eV": -0.35}}, {"form": "in place of Cu, 3.1 Å from the plane", "such_places_per_nm2": 1.39, "r²SCAN": {"site_without_the_guest": {"neighbours": "12 Cu at a mean 2.56 Å", "Voronoi_volume_A3": 11.8}, "guest_to_neighbours_A": {"Cu": [2.59, 2.62, 2.63, 2.67, 2.68, 2.68, 2.7, 2.71, 2.72, 2.74, 2.77, 2.81, 3.12]}, "guest_Voronoi_volume_A3": 13.7, "largest_move_of_the_host_A": 0.22, "guest_Bader_charge_e": 0.12, "segregation_energy_eV": -0.34}}, {"form": "in place of Cu, 3.2 Å from the plane", "such_places_per_nm2": 1.39, "r²SCAN": {"site_without_the_guest": {"neighbours": "12 Cu at a mean 2.56 Å", "Voronoi_volume_A3": 11.8}, "guest_to_neighbours_A": {"Cu": [2.57, 2.6, 2.65, 2.66, 2.66, 2.69, 2.7, 2.7, 2.71, 2.75, 2.81, 2.89]}, "guest_Voronoi_volume_A3": 13.8, "largest_move_of_the_host_A": 0.26, "guest_Bader_charge_e": 0.13, "segregation_energy_eV": -0.34}}, {"form": "in place of Cu, 3.2 Å from the plane", "such_places_per_nm2": 1.39, "r²SCAN": {"site_without_the_guest": {"neighbours": "12 Cu at a mean 2.56 Å", "Voronoi_volume_A3": 11.8}, "guest_to_neighbours_A": {"Cu": [2.57, 2.59, 2.64, 2.65, 2.66, 2.7, 2.71, 2.71, 2.72, 2.75, 2.79, 2.89]}, "guest_Voronoi_volume_A3": 13.8, "largest_move_of_the_host_A": 0.24, "guest_Bader_charge_e": 0.14, "segregation_energy_eV": -0.33}}, {"form": "in place of Cu, 1.0 Å from the plane (the roomiest site)", "such_places_per_nm2": 1.39, "r²SCAN": {"site_without_the_guest": {"neighbours": "9 Cu at a mean 2.58 Å and 3 Ta at a mean 2.81 Å", "Voronoi_volume_A3": 12.8}, "guest_to_neighbours_A": {"Cu": [2.54, 2.63, 2.63, 2.65, 2.65, 2.65, 2.7, 2.73, 3.0], "Ta": [2.91, 2.95, 3.11]}, "guest_Voronoi_volume_A3": 14.6, "largest_move_of_the_host_A": 0.22, "guest_Bader_charge_e": -0.14, "segregation_energy_eV": -0.11}}, {"form": "in place of Cu, 1.6 Å from the plane (the tightest site)", "such_places_per_nm2": 1.39, "r²SCAN": {"site_without_the_guest": {"neighbours": "9 Cu at a mean 2.43 Å and 1 Ta at a mean 2.46 Å", "Voronoi_volume_A3": 11.0}, "guest_to_neighbours_A": {"Cu": [2.48, 2.49, 2.5, 2.6, 2.62, 2.63, 2.63, 2.64, 2.64], "Ta": [2.69]}, "guest_Voronoi_volume_A3": 13.1, "largest_move_of_the_host_A": 0.25, "guest_Bader_charge_e": 0.01, "segregation_energy_eV": 0.79}}], "lowest_form": {"segregation_energy_eV": {"r²SCAN": -0.38, "PBEsol": -0.43, "RPBE": -0.56}, "agreement": "The methods agree on the sign. In r²SCAN, PBEsol and RPBE the interface binds the guest. They span 0.18 eV, or 32% of the largest."}, "cohesion": {"method": "The cell is parted between its two materials by 13 Å of vacuum, with a dipole correction, and relaxed. The change in the work of separation is the guest's energy on the faces less that in its lowest form at the interface (Rice and Wang's measure), so a positive one strengthens it and a negative one embrittles it. This is ideal brittle parting, with no plasticity, and it matters only as far as the guest gathers there. r²SCAN relaxed 8 of the potential's forms on the faces. The two materials stay joined at the cell's second interface.", "lab_check": "This sort missed its lab check, of the sign of a guest's effect on adhesion. With the guest in the lowest form that counted on either face, r²SCAN (in some cases r²SCAN+rVV10) had the right sign in 12 of 13 cases where it lowers a measured adhesion, and in 6 of 11 where it raises one (3 of 11 before we found values on oxides' faces unsound, and stopped counting them). With the guest kept on the wire's face those were 9 of 13 and 9 of 11. Most of the measurements are loose, and a bare face can be far more reactive than a real one.", "doubts": ["Some of these results are doubtful; see the notes after them."], "with_the_guest_on_the_face_of_the_wire": {"form": "in place of Cu, 1.0 Å beyond the outermost plane of the face of Cu", "r²SCAN": {"site_without_the_guest": {"neighbours": "9 Cu at a mean 2.52 Å"}, "guest_off_that_site_A": 1.01, "guest_to_neighbours_A": {"Cu": [2.75, 2.75, 2.75, 2.76, 2.76, 2.76, 3.35, 3.35, 3.36]}, "largest_move_of_the_host_A": 0.09, "guest_Bader_charge_e": 0.07, "change_in_work_function_eV": -0.3, "segregation_energy_eV": -2.79}, "change_in_work_of_separation_eV_per_guest": {"r²SCAN": -2.41, "PBEsol": -2.2, "RPBE": -1.73}, "at_this_coverage": {"r²SCAN": {"J_m2": -0.54, "percent_of_the_clean_work": -13.1}}, "agreement": "The methods agree on the sign. In r²SCAN, PBEsol and RPBE it lowers the work of this parting, which isn't the easiest. They span 0.68 eV, or 28% of the largest."}, "with_the_guest_on_the_face_of_the_other_material": {"form": "added, 2.2 Å beyond the outermost plane of the face of TaN", "r²SCAN": {"guest_to_neighbours_A": {"Ta": [2.82, 2.83, 3.47], "N": [3.55, 4.18, 4.31]}, "largest_move_of_the_host_A": 0.09, "guest_Bader_charge_e": -0.5, "change_in_work_function_eV": -0.26, "segregation_energy_eV": -4.07}, "change_in_work_of_separation_eV_per_guest": {"r²SCAN": -3.69, "PBEsol": -3.38, "RPBE": -3.06}, "at_this_coverage": {"r²SCAN": {"J_m2": -0.82, "percent_of_the_clean_work": -20.1}}, "agreement": "The methods agree on the sign. In r²SCAN, PBEsol and RPBE it lowers the work of separation of the interface. They span 0.63 eV, or 17% of the largest."}, "notes_on_the_results": {"doubts": ["The clean Cu parts more easily within itself, so this isn't where the joint would break, and its own atoms may also gain by staying on the other face."]}}, "structure": {"about": "The lowest form at the interface, relaxed in r²SCAN, in Å, from the guest outwards. The interface is normal to z.", "cell": [[8.849, 2.19, 0.0], [-6.321, 6.569, 0.0], [-0.134, -0.083, 24.787]], "atoms": "Bi 0.00 0.00 0.00; Cu 2.65 0.03 0.03; Cu -1.36 2.28 0.03; Cu -1.30 -2.32 0.03; Cu -1.20 -0.91 2.21; Cu 1.26 2.37 -0.09; Cu 1.42 -2.28 -0.11; Cu 1.38 -0.60 2.23; Cu -2.69 -0.10 -0.09; Cu -0.21 1.50 2.23; Cu -1.32 0.75 -2.23; Cu 1.32 0.76 -2.22; Cu 0.00 -1.53 -2.23; Cu 2.24 1.77 2.07; Cu 0.42 -2.87 2.03; Cu -2.69 1.07 2.05; Cu -0.03 2.93 -2.17; Cu -2.52 -1.49 -2.18; Cu 2.56 -1.44 -2.18; Cu -3.75 2.14 -0.26; Ta -0.01 0.02 4.37; Cu 3.72 -0.91 2.16; Cu 3.83 -2.17 -0.07; Cu -1.10 3.68 2.15; Cu -2.66 -2.78 2.15; Cu -2.52 2.95 -2.21; Cu 3.82 0.70 -2.22; Cu -1.30 -3.66 -2.21; Cu -3.79 0.71 -2.25; Cu 2.51 2.93 -2.26; Cu 1.28 -3.65 -2.25; Cu 0.00 1.46 -4.24; Cu 1.27 -0.73 -4.24; Cu -1.26 -0.73 -4.24; Cu 2.82 -3.22 1.98; Cu 1.37 4.05 2.03; Cu -4.23 -0.85 1.99; Cu 5.05 -0.05 -0.07; Cu -5.12 -0.03 -0.27; Cu -2.52 1.47 -4.27; Cu 2.54 1.44 -4.27; Cu -0.02 -2.93 -4.27; Ta -2.92 -0.69 4.23; Ta -0.87 -2.88 4.23; Ta 2.89 0.67 4.29; Ta 2.08 -2.17 4.27; Ta 0.81 2.87 4.29; Ta -2.09 2.22 4.28; Cu -5.07 1.44 1.58; Cu 5.06 -1.46 -2.19; Cu 2.53 -2.90 -4.26; Cu -3.77 -0.75 -4.27; Cu 1.24 3.64 -4.27; Cu -1.26 3.66 -4.28; Cu -2.53 -2.93 -4.29; Cu 3.80 -0.74 -4.29; N -1.29 -1.23 5.57; N 1.60 -0.54 5.70; N -0.49 1.65 5.70; Cu 0.01 0.00 -6.31; N 2.60 2.49 5.40; N 0.81 -3.46 5.51; N -3.44 0.99 5.50; Cu 6.28 -2.17 -0.06; Ta -5.05 1.51 4.06; Cu -6.32 2.25 -0.26; Cu 1.26 -2.16 -6.29; Cu -2.50 0.00 -6.30; Cu -5.05 1.46 -4.27; Cu 1.25 2.18 -6.30; Cu -1.23 2.19 -6.33; Cu 2.52 -0.02 -6.33; Cu -1.27 -2.16 -6.34; Ta 5.03 -1.47 4.45; Ta 1.36 1.33 6.91; Ta -1.87 0.35 6.94; N 4.66 0.39 5.48; Ta 0.27 -1.86 6.95; N 3.62 -2.80 5.67; Ta 3.43 -0.94 6.75; Ta -0.86 3.48 6.73; Cu -3.76 2.20 -6.28; Cu 3.80 -2.19 -6.37; Ta -2.58 -2.45 6.89; N 0.00 0.02 7.93; Cu -5.06 -0.02 -6.29; Cu 5.06 0.00 -6.38; Ta -4.71 -0.23 6.89; Ta -3.98 2.52 6.95; Cu 0.03 -1.42 -8.39; Cu -1.23 0.70 -8.39; Cu 1.24 0.74 -8.40; N 2.11 -2.15 8.01; N -2.09 2.20 8.01; N 0.65 2.94 8.19; N 2.93 0.55 8.22; N -1.02 -3.09 8.33; Cu -2.57 -1.42 -8.46; Cu 2.53 -1.50 -8.46; N -3.14 -0.88 8.35; Cu 0.06 2.94 -8.47; N 6.86 -1.93 5.52; Cu 1.31 -3.60 -8.24; Cu -3.78 0.69 -8.24; Cu 2.49 2.95 -8.26; Cu -2.43 2.85 -8.37; Cu 3.70 0.70 -8.38; Cu -6.33 2.21 -6.29; Cu -1.24 -3.54 -8.40; Cu 6.32 -2.18 -6.38; Ta -1.26 -1.20 9.40; Ta 1.46 -0.61 9.45; Ta -0.55 1.51 9.45; N 4.95 -1.54 8.24; Ta -6.72 1.88 6.89; Ta 2.29 2.24 9.45; Cu 5.06 -1.46 -8.47; N -5.22 1.31 8.42; Ta 0.85 -3.41 9.45; Ta -3.38 0.99 9.45; Ta 3.57 -2.88 9.45; Ta 4.47 0.11 9.65; Cu -1.17 -0.87 -10.54; Cu 1.36 -0.57 -10.55; Cu -0.16 1.45 -10.56; Cu -2.62 1.06 -10.42; Cu 0.39 -2.79 -10.45; Cu 2.25 1.75 -10.46; N 1.14 1.07 10.86; N -1.87 0.38 10.85; N 0.26 -1.88 10.85; Cu -2.61 -2.78 -10.56; Cu -1.09 3.65 -10.58; Cu 3.74 -0.87 -10.58; Cu 2.81 -3.20 -10.44; N -1.04 3.21 10.76; N -2.56 -2.45 10.71; N 3.15 -1.15 10.77; Cu -4.18 -0.79 -10.45; Cu 1.40 4.02 -10.48; Cu -5.04 1.50 -10.09; N -4.74 -0.27 10.74; Ta 6.59 -2.09 9.63; N -3.98 2.52 10.90; Ta -0.15 -0.13 12.01; Ta 0.70 2.81 12.07; Ta 2.89 0.61 12.08; Ta 1.98 -2.28 12.12; Ta -2.25 2.12 12.13; Ta -3.08 -0.89 12.11; Ta -1.04 -3.09 12.11; N -6.78 1.84 10.74; Ta 4.94 -1.56 11.98; Ta -5.24 1.29 12.23"}, "run_times": ["relaxations with the learned potential PET-MAD, which propose the guest's sites, 3 runs (108 to 154 atoms): 131 to 390 s each on 16 vCPUs (AMD EPYC).", "r²SCAN relaxation, 4 runs (108 to 109 atoms): 95 to 650 s each on 8 vCPUs (AMD EPYC, Intel Xeon).", "r²SCAN single point, with a search for lower electronic states, in the DFT code, 3 runs (108 to 154 atoms): 36 to 99 s each on one H200.", "r²SCAN single point, with a search for lower electronic states, in the DFT code, 9 runs (108 to 154 atoms): 1,172 to 3,616 s each on 16 vCPUs (AMD EPYC, AMD EPYC 9755, Intel Xeon).", "PBEsol stresses of the perfect crystal, for its lattice, in the DFT code (1 atoms): 4 s on 16 vCPUs (AMD EPYC).", "PBEsol single point, with a search for lower electronic states, in the DFT code, 3 runs (108 to 154 atoms): 527 to 1,146 s each on 16 vCPUs (AMD EPYC, Intel Xeon).", "PBEsol single point, with a search for lower electronic states, in the DFT code, 2 runs (108 to 154 atoms): 22 to 44 s each on one H200.", "RPBE stresses of the perfect crystal, for its lattice, in the DFT code (1 atoms): 5 s on 16 vCPUs (AMD EPYC).", "RPBE single point, with a search for lower electronic states, in the DFT code, 3 runs (108 to 154 atoms): 251 to 2,668 s each on 16 vCPUs (AMD EPYC, Intel Xeon).", "RPBE single point, with a search for lower electronic states, in the DFT code, 4 runs (108 to 155 atoms): 30 to 65 s each on one H100.", "r²SCAN relaxation, in which at least one calculation stopped for want of memory: 222 s on 8 vCPUs (AMD EPYC).", "r²SCAN relaxation, 18 runs (154 to 155 atoms): 307 to 3,489 s each on 16 vCPUs (AMD EPYC, AMD EPYC 9755, Intel Xeon, Intel Xeon 6975P-C).", "r²SCAN relaxation (154 atoms): 34 s on one H200.", "r²SCAN relaxation (154 atoms): 27 s on one H100.", "r²SCAN single point, with a search for lower electronic states, in the DFT code, 3 runs (154 to 155 atoms): 95 to 100 s each on one H100.", "PBEsol single point, with a search for lower electronic states, in the DFT code, 3 runs (154 to 155 atoms): 49 to 83 s each on one H100.", "RPBE single point, with a search for lower electronic states, in the DFT code (154 atoms): 50 s on one H200."]}